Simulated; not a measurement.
{"material": "amorphous Al₈₉Ba₁₁ oxynitride with 43% N", "nominal_atomic_percent": {"Al": 40.65, "Ba": 5.02, "N": 23.36, "O": 30.96}, "how_its_cells_were_made": "The learned potential PET-MAD-S 1.6 cooled 6 melts of about 102 atoms (starting temperature 3600 to 3900 K) at 80 to 85 K/ps, with its pressure corrected to DFT's, to 45% of their starting temperature, and then to 300 K in a few ps. VASP, in r²SCAN+rVV10 without spin, then relaxed each glass's atoms and volume at 0 K. Springs kept the hot anions from pairing. So fast a quench leaves more disorder than a real glass has, and the composition may really crystallise or unmix.", "cells": 6, "density": {"method": "The volume that VASP's r²SCAN+rVV10 gave after the learned potential's quench.", "known_error": "It was 4% from the measured density (root mean square) in 45 oxide glasses and dense films.", "g_per_cm3": 3.55}, "thermal_conductivity": {"method": "Calculated by the harmonic theory of Allen and Feldman, in r²SCAN+rVV10 without spin, by our plane-wave PAW DFT code. That relaxed each cell's atoms again at its volume, to 0.003 eV/Å, and found its force constants by perturbation theory, at 500 eV and Γ. They were interpolated to 4×4×4 wavevectors, with the long-ranged forces of the Born charges. A mode's diffusivity sums its couplings to the others by the heat flux, and we gave that sum's delta function a Gaussian's standard deviation of 1.4 to 1.5 meV, which is four spacings of the lower half of the modes. The modes have Bose–Einstein statistics, and the structure is frozen at every temperature. Anharmonicity, the long free paths of sound waves, any electrons' heat and a film's interfaces are left out.", "known_error": "It usually reads low, and it failed its check on films. For about 55 bulk oxide glasses at room temperature, it gave a median 0.8 of the measured value, and 0.65 to 1.1 for eight in ten. About a quarter of those were measured as diffusivities, which we multiplied by our own heat capacities. For 19 oxide and nitride films the median was 0.8 too, but that range was 0.5 to 1.6, and it predicted the changes between one laboratory's films no better than assuming none. In–Zn and In–Ga–Zn oxides read 0.45 to 0.75, and no oxide of Hf or Zr could be checked. Other temperatures are nearly unchecked, and the cold values can be much lower still, as Si₃N₄'s was at 100 K.", "numerical_tests": "In tests on three to fourteen oxide cells each, other k-points, a higher cutoff or HSE06 moved the value at 300 K by under 2%. Twice the atoms moved Al₂O₃'s by 2%, and SiO₂'s by −1 ± 8%. VASP's force constants, with our own sum, agreed within 3% in two cells.", "at_300_k_w_per_m_k": 1.15, "its_standard_error_over_the_cells": 0.02, "by_cell_at_300_k_w_per_m_k": {"1": 1.19, "2": 1.17, "3": 1.16, "4": 1.18, "5": 1.1, "6": 1.08}, "thermal_diffusivity_at_300_k_mm2_per_s": 0.515, "by_temperature_w_per_m_k": {"100 K": 0.432, "150 K": 0.693, "200 K": 0.892, "250 K": 1.04, "300 K": 1.15, "400 K": 1.28, "500 K": 1.36, "600 K": 1.41}}, "minimum_thermal_conductivity": {"method": "Cahill and Pohl's formula, for comparison, with the speeds of sound from Voigt's averages of VASP's r²SCAN+rVV10 elastic constants. For those a learned potential proposed how the ions follow a strain.", "known_error": "For about 75 oxides and nitrides, the value at 300 K was a median 1.0 times the measured one, and 0.7 to 1.6 for eight in ten. Such cells' Young's moduli average about a fifth under the measured ones, so the speeds are probably a tenth low.", "longitudinal_and_transverse_speeds_km_per_s": [7.54, 4.19], "at_300_k_w_per_m_k": 1.3, "at_high_temperature_w_per_m_k": 1.7}, "thermodynamics": {"method": "Our harmonic sums over the same r²SCAN+rVV10 modes of our DFT code, at constant volume.", "known_error": "They weren't checked against measurements. They leave out anharmonicity, expansion, the glass transition and the configurational entropy.", "heat_capacity_j_per_g_k": {"100 K": 0.193, "150 K": 0.329, "200 K": 0.449, "250 K": 0.549, "300 K": 0.628, "400 K": 0.736, "500 K": 0.801, "600 K": 0.842}, "vibrational_entropy_at_300_k_j_per_k_and_mole_of_atoms": 14.3, "zero_point_energy_mev_per_atom": 87.7}, "vibrations": {"method": "Our sums over the same harmonic r²SCAN+rVV10 modes and Allen–Feldman diffusivities of our DFT code, with the cells pooled. A participation ratio is 1 where all atoms share a mode's energy equally.", "known_error": "They weren't checked against measurements. In four cells of various glasses, VASP's wavenumbers agreed within about 5 cm⁻¹ (root mean square). So small a cell describes the lowest band poorly, and overstates a localised mode's participation ratio.", "columns": ["per cent of the modes", "their mean diffusivity in mm²/s", "per cent of the conductivity at 300 K", "their mean participation ratio at Γ", "per cent of the infrared intensity at Γ, by the Born charges of every cell"], "by_wavenumber_per_cm": {"0 to 100": [4.7, 0.59, 8.2, 0.05, 0.7], "100 to 200": [10.0, 0.673, 19.0, 0.39, 2.0], "200 to 300": [14.6, 0.657, 25.1, 0.47, 3.8], "300 to 400": [14.5, 0.594, 20.3, 0.46, 6.3], "400 to 500": [11.5, 0.475, 11.2, 0.44, 8.0], "500 to 600": [11.5, 0.362, 7.1, 0.39, 16.6], "600 to 700": [11.9, 0.265, 4.4, 0.32, 26.3], "700 to 800": [10.2, 0.237, 2.7, 0.26, 21.1], "800 to 900": [7.6, 0.243, 1.6, 0.18, 11.5], "900 to 1000": [3.1, 0.18, 0.4, 0.08, 3.3], "1000 to 1100": [0.4, 0.027, 0.0, 0.03, 0.5]}}, "dielectric_response": {"method": "Perturbation theory in r²SCAN+rVV10 by our DFT code, on a shifted 2×2×2 mesh, with the ions' part from the harmonic modes at Γ. One soft mode can dominate that part in a cell, so these are medians over every cell.", "known_error": "These weren't themselves checked against measurements. In 356 oxide cells both constants were a median 2% above those of a method in VASP, whose static constant erred by about 25% against measured oxides. That one was 1.6 to 1.8 times too high for five of nine films with much La or Zr, and only 0.4 to 0.6 of the four highest measured constants, those of Nb₂O₅, SrTa₂O₆, LaLuO₃ and a bismuth borate.", "electronic_dielectric_constant": 3.55, "static_dielectric_constant": 10.2, "mean_born_charges_e": {"Al": 2.58, "Ba": 2.72, "N": -2.35, "O": -2.06}}, "run_times": ["r²SCAN+rVV10 relaxation, perturbation theory with a field and Allen–Feldman sums in our DFT code, 6 runs (98 to 103 atoms): 382 to 461 s each on 16 vCPUs (AMD EPYC)."]}